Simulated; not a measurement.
{"material": "amorphous Si₅₁B₃₁Al₁₈ oxide", "family": "silicate glasses and oxynitrides", "design": {"base": "Si", "second": "Al", "second_percent": 18, "third": "B", "third_percent": 31, "fourth": null, "fourth_percent": 0, "nitrogen": 0}, "nominal_atomic_percent": {"Al": 6.53, "B": 11.25, "O": 63.7, "Si": 18.51}, "method": "One cell of this glass, which learned potentials quenched from the melt and DFT then relaxed. One cell's values scatter about the glass's. Springs kept the hot anions from pairing. So fast a quench leaves more disorder than a real glass has, and the composition may really crystallise or unmix. VASP then calculated the cells in r²SCAN+rVV10 at one k-point, without spin. A learned potential proposes how the ions follow a strain or a field, and directions in which it slides are pinned. That can leave one cell's modulus a fifth too high. The moduli are Voigt's averages, an upper bound. Neighbours are counted within 1.32 times the cation's usual distance to its three nearest anions, and their means are over the cations. The mean bond length averages each kind of bond's median. The formation energy is from the elements' crystals and molecules, with no correction. The electrons' responses are plain r²SCAN's. The spectrum is of independent electrons on a finer mesh, with the empty bands raised by HSE06's shift. Tauc's line is fitted where α is 30,000 to 200,000 per cm, and no gap is given where it ends well below the cells' lowest transitions. The index is at 633 nm, from ε∞ in a finite field, with that spectrum's dispersion.", "check_against_measurements": {"summary": "Against measurements on dense films and bulk glasses of oxides and oxynitrides, this method's mean error, and its root-mean-square error in a change, were: density 1% low and 5% (45 cases); Young's modulus 18% low and 21% (29 cases); index 1% high and 3% (34 cases); dielectric constant κ 3% low and 37% (76 cases); Tauc gap 13% low and 23% (31 cases, and 1 with no value). Over amorphous materials of all sorts, they were 1% high and 2% for 50 bond lengths, and 1% high and 13% for 53 coordination numbers. No formation energy or thermal conductivity was compared.", "properties": {"density": {"bar": "met", "least_change_taken_as_resolved": "12%"}, "Young's modulus": {"bar": "missed, with an error in a change of 21% (23% among films), against a bar of 11% and 64% for predicting no change", "least_change_taken_as_resolved": "26%"}, "refractive index": {"bar": "missed, with an error in a change of 4.1% among films, against a bar of 3.5% and 19% for predicting no change", "least_change_taken_as_resolved": "7%"}, "dielectric constant κ": {"bar": "missed, with an error in a change of 37% (45% among films), against a bar of 15% and 90% for predicting no change", "least_change_taken_as_resolved": "45%"}, "Tauc gap": {"bar": "missed, with an error in a change of 23%, against a bar of 9% and 39% for predicting no change", "least_change_taken_as_resolved": "26%"}, "mean bond length": {"bar": "missed, with an error in a change of 2.7% among films, against a bar of 2% and 22% for predicting no change", "least_change_taken_as_resolved": "4%"}, "mean coordination number": {"bar": "missed, with an error in a change of 13% (15% among films), against a bar of 10% and 69% for predicting no change", "least_change_taken_as_resolved": "17%"}}}, "atoms_in_the_cell": {"Al": 7, "B": 11, "O": 65, "Si": 19}, "density_g_per_cm3": 2.045, "youngs_modulus_gpa": 33.011, "mean_coordination": 3.73, "mean_bond_length_angstrom": 1.584, "formation_energy_ev_per_atom": -2.84, "static_dielectric_constant": 3.786, "refractive_index": 1.451, "tauc_gap_ev": 7.294, "bulk_modulus_gpa": 17.92, "shear_modulus_gpa": 13.835, "electronic_dielectric_constant": 2.084, "hse06_gap_between_levels_at_gamma_ev": 6.088, "failures": [], "structure_from_the_learned_potential": {"cubic_cell_side_angstrom": 11.589, "positions_angstrom": {"Al": [[4.315, 3.617, 5.271], [6.822, 2.636, 9.555], [1.302, 3.531, 9.295], [10.352, 7.202, 3.12], [9.987, 8.742, 10.514], [6.472, 5.944, 8.513], [8.86, 6.039, 5.722]], "B": [[7.229, 8.043, 10.574], [8.984, 1.031, 8.448], [9.586, 7.671, 8.167], [3.762, 8.225, 0.738], [11.174, 1.344, 9.577], [2.926, 0.557, 1.596], [0.714, 4.909, 0.187], [4.002, 3.051, 10.099], [7.775, 9.198, 8.677], [0.929, 10.682, 2.508], [3.453, 2.709, 2.922]], "O": [[0.673, 4.865, 3.343], [7.96, 1.896, 8.592], [5.604, 0.472, 7.68], [4.42, 9.327, 0.287], [6.778, 7.236, 9.612], [7.356, 6.004, 6.862], [1.815, 4.068, 7.702], [9.703, 8.933, 3.223], [10.062, 6.954, 7.053], [2.585, 4.516, 5.131], [0.516, 0.579, 10.265], [2.092, 11.153, 2.012], [0.13, 3.617, 5.677], [8.088, 9.116, 10.085], [6.993, 7.947, 0.299], [2.363, 10.345, 10.639], [9.76, 8.776, 0.617], [3.986, 9.998, 7.771], [2.196, 10.601, 5.923], [10.298, 3.324, 3.355], [5.025, 6.142, 7.561], [4.579, 2.834, 6.762], [6.443, 5.39, 0.62], [1.3, 5.997, 0.823], [8.81, 10.966, 4.885], [0.958, 6.133, 6.376], [6.191, 7.13, 2.644], [3.149, 4.036, 2.631], [10.541, 6.681, 4.782], [4.994, 2.336, 9.265], [6.84, 2.832, 11.291], [11.503, 2.513, 9.051], [9.909, 0.801, 9.426], [11.499, 4.048, 0.954], [5.405, 4.941, 5.152], [0.329, 8.69, 5.921], [2.563, 6.545, 3.14], [9.822, 1.798, 5.363], [1.358, 10.536, 8.313], [6.63, 4.512, 9.547], [8.131, 6.936, 4.397], [4.456, 7.044, 0.713], [9.041, 0.243, 7.319], [6.642, 9.771, 8.259], [2.861, 1.79, 2.124], [3.058, 0.866, 7.71], [11.202, 11.21, 5.913], [2.763, 2.733, 9.869], [4.489, 3.987, 10.977], [8.672, 8.66, 7.811], [3.831, 0.326, 0.591], [0.286, 7.791, 2.504], [4.941, 10.973, 9.993], [0.803, 10.252, 3.789], [9.974, 5.754, 2.274], [9.218, 4.372, 5.587], [4.191, 2.439, 4.005], [0.934, 4.723, 10.485], [11.42, 10.61, 1.679], [7.085, 9.298, 3.814], [9.973, 7.393, 9.399], [5.749, 7.519, 5.266], [2.498, 8.308, 1.202], [8.767, 10.807, 2.192], [11.368, 9.638, 10.144]], "Si": [[4.475, 1.648, 7.775], [2.654, 10.894, 7.44], [10.027, 9.819, 1.769], [6.775, 7.703, 4.027], [10.949, 4.483, 2.418], [5.307, 10.657, 8.443], [1.611, 7.138, 1.909], [5.773, 6.137, 6.134], [0.733, 10.186, 5.385], [0.959, 10.667, 9.891], [8.472, 10.067, 3.624], [9.733, 0.291, 5.874], [6.018, 6.88, 1.083], [6.088, 4.24, 11.176], [1.301, 4.533, 6.3], [11.406, 7.183, 6.029], [10.253, 3.311, 4.994], [3.846, 10.658, 11.162], [2.248, 5.013, 3.519]]}}, "structure_relaxed_by_dft": {"cubic_cell_side_angstrom": 11.517, "positions_angstrom": {"Al": [[4.3, 3.581, 5.174], [6.799, 2.559, 9.507], [1.284, 3.468, 9.251], [10.148, 7.171, 3.131], [9.917, 8.707, 10.489], [6.445, 5.876, 8.466], [8.836, 6.024, 5.7]], "B": [[7.165, 7.999, 10.502], [8.988, 0.936, 8.502], [9.58, 7.61, 8.137], [3.698, 8.228, 0.818], [11.118, 1.284, 9.632], [2.901, 0.702, 1.445], [0.679, 4.903, 0.159], [3.966, 2.997, 10.053], [7.752, 9.127, 8.58], [0.966, 10.668, 2.43], [3.453, 2.802, 2.793]], "O": [[0.66, 4.798, 3.29], [7.916, 1.754, 8.566], [5.567, 0.436, 7.59], [4.399, 9.339, 0.444], [6.724, 7.18, 9.548], [7.329, 5.973, 6.822], [1.82, 3.966, 7.656], [9.595, 8.944, 3.261], [10.06, 6.883, 7.031], [2.574, 4.469, 5.076], [0.577, 0.538, 10.28], [2.05, 11.257, 1.884], [0.125, 3.574, 5.64], [8.035, 9.065, 10.0], [6.91, 7.912, 0.299], [2.441, 10.227, 10.516], [9.613, 8.799, 0.648], [3.939, 9.895, 7.736], [2.204, 10.556, 5.866], [10.227, 3.251, 3.331], [4.99, 6.043, 7.522], [4.54, 2.778, 6.659], [6.389, 5.358, 0.613], [1.266, 5.99, 0.807], [8.634, 10.912, 4.955], [1.008, 6.071, 6.341], [6.17, 7.037, 2.655], [3.201, 4.162, 2.58], [10.505, 6.611, 4.754], [4.965, 2.299, 9.188], [6.811, 2.763, 11.242], [11.404, 2.447, 9.052], [9.84, 0.736, 9.558], [11.37, 4.051, 0.915], [5.406, 4.895, 5.086], [0.383, 8.618, 5.842], [2.431, 6.602, 3.174], [9.715, 1.784, 5.391], [1.303, 10.457, 8.253], [6.626, 4.437, 9.487], [8.131, 6.976, 4.38], [4.375, 7.031, 0.782], [9.2, 0.158, 7.382], [6.615, 9.66, 8.128], [2.854, 1.962, 1.921], [3.027, 0.842, 7.701], [11.134, 11.112, 5.656], [2.726, 2.669, 9.852], [4.472, 3.933, 10.918], [8.678, 8.597, 7.74], [3.83, 0.425, 0.471], [0.128, 7.753, 2.43], [5.016, 10.823, 9.932], [1.005, 10.095, 3.665], [9.818, 5.689, 2.308], [9.143, 4.352, 5.542], [4.164, 2.442, 3.874], [0.914, 4.713, 10.384], [11.31, 10.623, 1.71], [6.965, 9.274, 3.762], [9.925, 7.345, 9.385], [5.712, 7.476, 5.261], [2.409, 8.319, 1.22], [8.677, 10.835, 2.234], [11.353, 9.525, 10.165]], "Si": [[4.448, 1.619, 7.703], [2.617, 10.805, 7.399], [9.925, 9.829, 1.804], [6.724, 7.679, 4.015], [10.833, 4.442, 2.399], [5.29, 10.546, 8.356], [1.499, 7.147, 1.898], [5.744, 6.076, 6.098], [0.788, 10.093, 5.248], [0.998, 10.557, 9.858], [8.344, 10.07, 3.643], [9.681, 0.264, 5.857], [5.948, 6.84, 1.093], [6.072, 4.179, 11.119], [1.314, 4.463, 6.262], [11.385, 7.118, 5.987], [10.169, 3.273, 4.97], [3.891, 10.6, 11.092], [2.22, 5.037, 3.488]]}}, "run_times": ["melt and quench on the learned potential PET-MAD-S 1.6, 6 runs (99 to 102 atoms): 4,440 to 6,508 s each on 4 vCPUs (AMD EPYC).", "r²SCAN+rVV10 relaxation in VASP, 6 runs (99 to 102 atoms): 203 to 612 s each on 16 vCPUs (Intel Xeon).", "r²SCAN response to a field in VASP, 4 runs (99 to 102 atoms): 686 to 1,611 s each on 16 vCPUs (AMD EPYC, Intel Xeon).", "r²SCAN response to a field in VASP (again, by damped steps, as the Born charges had missed their sum rule), 3 runs (99 to 102 atoms): 1,085 to 1,259 s each on 16 vCPUs (AMD EPYC, Intel Xeon).", "r²SCAN+rVV10 force constants in VASP, 4 runs (99 to 102 atoms): 457 to 504 s each on 16 vCPUs (AMD EPYC, Intel Xeon).", "r²SCAN+rVV10 elastic constants in VASP, 5 runs (99 to 102 atoms): 622 to 1,290 s each on 16 vCPUs (AMD EPYC, Intel Xeon).", "HSE06 levels in VASP, 4 runs (99 to 102 atoms): 102 to 225 s each on 16 vCPUs (AMD EPYC, Intel Xeon).", "r²SCAN optical spectrum in VASP, 4 runs (99 to 102 atoms): 324 to 579 s each on 16 vCPUs (AMD EPYC, Intel Xeon).", "r²SCAN+rVV10 elastic constants in VASP, with no result: 1,101 s on 16 vCPUs (AMD EPYC)."]}